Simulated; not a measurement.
{"material": "amorphous SiO₂/largely crystalline HfO₂ with an oxide layer of 75% Ag and 25% Sr", "family": "dipole layers between amorphous silica and largely crystalline hafnia", "design": {"dopant": "Ag", "codopant": "Sr", "share": 25}, "added_cations_1e14_per_cm2": {"Ag": 5.44, "Sr": 1.81}, "method": "Learned potentials made this structure. NEP89 quenched the two films, and PET-MAD relaxed them, and then, with every mass set to 25 u, melted the middle of the stack at 5000 K, held it at 3200 K for 4.5 ps, cooled it to 1400 K in 9 ps and then to 100 K, and relaxed it. r²SCAN at 500 eV (PAW, Γ point, dipole correction) then relaxed it for up to 12 steps, towards 0.12 eV/Å. Atoms tagged 0 stayed where the potentials put them, and those tagged 2 moved as one body. The undoped stacks' and crystalline oxides' values were calculated beforehand in the DFT code, with the same PAW files. A threshold shift is the vacuum step of a blank, which is the same stack with a layer of HfO₂, less this stack's.", "check_against_measurements": "This method missed its check: for six elements, differences between mean shifts were 0.32 V off, where 0.25 was allowed and predicting no change gives 0.44. That supports a large change's direction, and not its size. The other quantities are unchecked. No measured shift was compared for Ag. Measured with Sr alone, in other stacks: the most negative of five caps of unknown dose (Kirsch et al., Applied Physics Letters, 2008), whose shifts were 0.25 to 0.6 V in size (Sivasubramani et al., VLSI Symposium 2007).", "limits": "There is no silicon channel, gate metal or fixed charge, and the layer was put at the interface by hand. The potentials have no explicit long-range electrostatics. PET-MAD's energies favour large dipoles more than r²SCAN's do, so it probably exaggerates differences between layers. The slab's free faces can set its gap. The melt's height is fixed by an assumed volume for each oxide, which the added thickness mostly repeats.", "note": "This is one small glass. Its step scatters from glass to glass by 0.6 to 1.2 V, depending on the layer, so only the mean of many is a prediction. A state's shares are as the DFT code divides it among the atoms, and another division would give other shares.", "zero_of_the_shifts": "The blank only adds HfO₂ to HfO₂, which should shift nothing, yet its vacuum step lies 0.26 ± 0.05 V from that of the stack with no layer, for an unknown cause. So the zero of these shifts is unsure by about that much, and those from the blank were mostly more negative than the measured ones.", "threshold_shift_of_all_cells_V": {"mean": -1.051, "standard_error": 0.075, "cells": 123, "mean_from_the_stack_with_no_layer": -0.787}, "r2SCAN": {"vacuum_step_hafnia_less_silica_eV": 0.621, "slab_gap_eV": 2.161, "highest_filled_state_shares": {"Si": 0.02, "O": 0.47, "Hf": 0.01, "Ag": 0.51, "Sr": 0.0}, "lowest_empty_state_shares": {"Si": 0.11, "O": 0.52, "Hf": 0.01, "Ag": 0.34, "Sr": 0.02}, "threshold_shift_V": -2.101, "largest_force_left_eV_per_angstrom": 0.091, "dopants": {"Ag": {"effective_coordination_number": 2.73, "oxygen_bond_angstrom": 2.244, "share_of_its_oxygens_on_Si": 0.81, "share_of_its_oxygens_on_Hf": 0.31}, "Sr": {"effective_coordination_number": 4.86, "oxygen_bond_angstrom": 2.486, "share_of_its_oxygens_on_Si": 0.6, "share_of_its_oxygens_on_Hf": 0.5}}, "Si_O_Si_bridges": 42, "oxygens_on_one_Si": 12, "O_O_bonds": 0}, "structure_from_the_learned_potentials": {"cell_angstrom": [10.5, 10.5, 29.0], "elements": "Si O Si O O O O O O Si O O Si O O O Si O O O Si O O O Si O O O O O Si O Si Si Si Si Si Si O O O O O Si Si O O O Si O O Si O Si Si O O Si O Si O O O O Si O O O O O Si O O Hf O O O O O O O O Hf Hf O Hf O O Hf O O O O O O O O O Hf Hf Hf Hf Hf Hf Hf O Hf O O O O O Hf Hf Hf Hf O O O Hf O O O Hf O O O Hf O O O O O Hf Hf O O O O Hf O Hf O O O Ag O O Sr Ag Ag O Ag Ag Sr Ag O", "tags": "0010100110000100011111110000010100001110001101101101011001100100011011102112212211121121212121122212121112211112112122112222112222121221121212211111111111111", "positions_angstrom": [[4.132, 8.754, 6.148], [2.688, 8.373, 5.446], [9.368, 10.306, 12.872], [7.721, 10.191, 6.509], [8.614, 8.892, 12.55], [3.812, 10.216, 6.756], [1.936, 1.716, 6.266], [4.103, 2.944, 10.43], [4.716, 0.412, 10.338], [5.612, 3.394, 6.86], [0.353, 2.418, 8.356], [10.269, 0.332, 6.862], [8.254, 7.881, 8.683], [9.307, 2.778, 10.547], [8.756, 3.938, 8.118], [3.432, 5.638, 8.566], [9.342, 2.672, 8.949], [2.389, 1.105, 11.218], [1.804, 7.898, 12.142], [2.057, 0.19, 13.917], [3.324, 8.025, 11.672], [5.739, 4.948, 10.839], [6.009, 1.532, 16.313], [1.56, 6.165, 10.227], [0.407, 1.832, 6.818], [3.043, 1.366, 8.536], [9.001, 9.326, 8.666], [4.945, 4.82, 6.436], [0.233, 7.231, 5.767], [9.863, 6.921, 11.461], [9.237, 6.753, 6.206], [3.396, 8.014, 10.005], [8.638, 3.799, 6.491], [2.546, 6.866, 9.191], [3.883, 5.871, 7.011], [1.753, 7.31, 6.293], [0.874, 6.58, 11.706], [1.408, 6.879, 16.883], [6.762, 2.534, 10.738], [9.83, 2.774, 5.99], [2.514, 5.866, 6.116], [5.71, 3.415, 8.464], [8.079, 3.416, 12.9], [1.456, 1.002, 12.599], [7.04, 8.724, 6.29], [0.359, 6.459, 18.053], [0.229, 0.061, 12.041], [8.46, 1.379, 8.472], [5.628, 3.483, 10.099], [8.324, 0.94, 12.319], [4.424, 7.41, 7.036], [7.494, 8.23, 11.62], [5.634, 8.903, 5.486], [5.532, 5.878, 12.165], [8.135, 2.411, 11.662], [9.16, 6.843, 7.829], [8.917, 5.226, 5.778], [3.48, 1.446, 10.108], [6.424, 9.416, 11.339], [3.354, 1.25, 6.967], [6.888, 8.104, 7.811], [7.746, 7.553, 10.155], [7.098, 3.296, 6.194], [4.581, 2.198, 6.456], [8.854, 0.055, 7.622], [1.165, 5.407, 12.769], [1.4, 5.772, 15.704], [1.863, 7.658, 7.913], [6.716, 7.019, 12.447], [4.114, 6.649, 12.059], [5.202, 10.383, 11.874], [8.114, 7.74, 5.543], [9.102, 1.493, 23.5], [6.612, 1.625, 18.144], [8.314, 4.977, 19.799], [6.293, 1.49, 23.55], [9.103, 4.995, 23.497], [7.808, 8.395, 19.877], [1.363, 3.242, 21.738], [3.858, 8.491, 23.501], [5.667, 6.431, 18.696], [6.443, 7.881, 16.026], [1.009, 10.327, 15.545], [10.397, 10.24, 23.126], [0.616, 1.679, 16.145], [3.903, 3.169, 19.379], [3.853, 1.498, 23.496], [2.891, 6.973, 17.539], [7.73, 1.492, 22.027], [4.941, 1.171, 19.169], [3.894, 6.741, 21.541], [4.856, 8.88, 18.648], [9.108, 8.494, 23.5], [5.758, 3.567, 18.815], [1.047, 2.468, 13.04], [3.85, 4.995, 23.501], [6.292, 4.991, 23.551], [3.888, 3.249, 21.541], [7.0, 4.983, 18.097], [5.147, 6.742, 23.127], [6.65, 8.284, 17.978], [2.481, 4.993, 22.025], [9.29, 3.082, 19.426], [9.462, 6.964, 19.33], [3.772, 6.881, 19.27], [6.613, 3.242, 21.737], [10.4, 6.742, 23.122], [2.338, 0.067, 17.494], [8.083, 3.14, 17.818], [7.876, 1.51, 19.944], [3.072, 3.011, 17.632], [9.139, 3.241, 21.543], [6.846, 6.286, 14.94], [1.37, 2.038, 17.956], [7.73, 4.992, 22.026], [3.465, 10.224, 19.236], [9.142, 10.24, 21.543], [1.043, 4.993, 23.548], [8.117, 6.769, 17.828], [9.019, 10.183, 19.451], [1.042, 1.491, 23.554], [6.299, 8.494, 23.552], [6.616, 10.241, 21.735], [5.142, 3.242, 23.124], [5.396, 1.014, 12.92], [1.019, 8.378, 16.193], [6.618, 6.743, 21.74], [5.15, 10.24, 23.125], [1.366, 10.242, 21.738], [3.892, 10.239, 21.544], [10.247, 1.201, 18.99], [9.142, 6.744, 21.54], [8.676, 5.877, 14.629], [2.485, 8.493, 22.027], [2.479, 1.493, 22.027], [2.502, 1.558, 19.857], [3.098, 5.022, 19.844], [1.369, 6.744, 21.733], [6.497, 4.832, 16.166], [10.393, 3.241, 23.127], [0.437, 3.662, 18.625], [7.734, 8.492, 22.028], [1.049, 8.491, 23.55], [2.665, 8.492, 19.955], [7.549, 10.198, 17.985], [9.76, 7.67, 14.955], [5.514, 5.169, 13.614], [9.775, 10.234, 14.445], [0.072, 4.055, 14.637], [4.071, 0.718, 16.335], [8.881, 5.214, 12.12], [4.046, 9.296, 12.284], [5.278, 9.155, 9.016], [3.091, 5.731, 14.34], [6.166, 2.764, 14.368], [2.453, 3.893, 11.837], [10.304, 8.748, 19.266]]}, "structure_after_r2SCAN": {"cell_angstrom": [10.5, 10.5, 29.0], "elements": "Si O Si O O O O O O Si O O Si O O O Si O O O Si O O O Si O O O O O Si O Si Si Si Si Si Si O O O O O Si Si O O O Si O O Si O Si Si O O Si O Si O O O O Si O O O O O Si O O Hf O O O O O O O O Hf Hf O Hf O O Hf O O O O O O O O O Hf Hf Hf Hf Hf Hf Hf O Hf O O O O O Hf Hf Hf Hf O O O Hf O O O Hf O O O Hf O O O O O Hf Hf O O O O Hf O Hf O O O Ag O O Sr Ag Ag O Ag Ag Sr Ag O", "tags": "0010100110000100011111110000010100001110001101101101011001100100011011102112212211121121212121122212121112211112112122112222112222121221121212211111111111111", "positions_angstrom": [[4.132, 8.754, 6.148], [2.688, 8.373, 5.446], [9.328, 10.23, 12.792], [7.721, 10.191, 6.509], [8.555, 8.818, 12.491], [3.812, 10.216, 6.756], [1.936, 1.716, 6.266], [4.1, 2.908, 10.451], [4.675, 0.359, 10.322], [5.612, 3.394, 6.86], [0.353, 2.418, 8.356], [10.269, 0.332, 6.862], [8.254, 7.881, 8.683], [9.305, 2.754, 10.539], [8.756, 3.938, 8.118], [3.432, 5.638, 8.566], [9.342, 2.672, 8.949], [2.324, 1.053, 11.129], [1.723, 7.801, 12.128], [2.044, 0.116, 13.755], [3.228, 7.997, 11.651], [5.742, 4.933, 10.75], [5.952, 1.374, 16.021], [1.552, 6.121, 10.17], [0.407, 1.832, 6.818], [3.043, 1.366, 8.536], [9.001, 9.326, 8.666], [4.945, 4.82, 6.436], [0.233, 7.231, 5.767], [9.812, 6.93, 11.227], [9.237, 6.753, 6.206], [3.309, 8.074, 9.985], [8.638, 3.799, 6.491], [2.546, 6.866, 9.191], [3.883, 5.871, 7.011], [1.753, 7.31, 6.293], [0.785, 6.511, 11.603], [1.47, 6.718, 16.576], [6.751, 2.501, 10.729], [9.83, 2.774, 5.99], [2.514, 5.866, 6.116], [5.71, 3.415, 8.464], [8.1, 3.37, 12.87], [1.372, 0.926, 12.482], [7.04, 8.724, 6.29], [0.411, 6.342, 17.747], [0.166, -0.038, 11.91], [8.46, 1.379, 8.472], [5.616, 3.443, 10.089], [8.286, 0.874, 12.248], [4.424, 7.41, 7.036], [7.415, 8.188, 11.586], [5.634, 8.903, 5.486], [5.437, 5.847, 12.053], [8.133, 2.364, 11.638], [9.16, 6.843, 7.829], [8.917, 5.226, 5.778], [3.468, 1.425, 10.102], [6.34, 9.366, 11.349], [3.354, 1.25, 6.967], [6.888, 8.104, 7.811], [7.631, 7.543, 10.109], [7.098, 3.296, 6.194], [4.581, 2.198, 6.456], [8.854, 0.055, 7.622], [0.932, 5.291, 12.622], [1.47, 5.554, 15.444], [1.863, 7.658, 7.913], [6.636, 6.96, 12.397], [4.06, 6.623, 11.881], [5.114, 10.332, 11.868], [8.114, 7.74, 5.543], [9.116, 1.418, 23.13], [6.598, 1.551, 17.814], [8.331, 4.909, 19.437], [6.307, 1.415, 23.18], [9.117, 4.92, 23.127], [7.828, 8.328, 19.516], [1.377, 3.166, 21.368], [3.872, 8.416, 23.131], [5.703, 6.388, 18.412], [6.418, 7.892, 15.707], [1.027, 10.201, 15.386], [10.411, 10.164, 22.756], [0.565, 1.571, 15.884], [3.909, 3.092, 19.018], [3.867, 1.422, 23.126], [2.97, 6.818, 17.181], [7.744, 1.417, 21.657], [4.931, 1.104, 18.83], [3.908, 6.665, 21.171], [4.852, 8.822, 18.267], [9.123, 8.418, 23.13], [5.762, 3.496, 18.486], [0.927, 2.38, 12.91], [3.864, 4.92, 23.131], [6.306, 4.916, 23.181], [3.902, 3.173, 21.171], [6.99, 4.919, 17.796], [5.161, 6.666, 22.757], [6.659, 8.238, 17.664], [2.496, 4.918, 21.655], [9.285, 3.01, 19.056], [9.469, 6.896, 18.949], [3.799, 6.799, 18.944], [6.627, 3.167, 21.367], [10.414, 6.667, 22.752], [2.342, -0.031, 17.152], [8.07, 3.073, 17.443], [7.872, 1.445, 19.576], [3.079, 2.938, 17.268], [9.153, 3.165, 21.173], [6.85, 6.274, 14.708], [1.374, 1.983, 17.642], [7.744, 4.917, 21.656], [3.477, 10.148, 18.888], [9.156, 10.165, 21.173], [1.057, 4.917, 23.178], [8.127, 6.691, 17.45], [9.026, 10.124, 19.085], [1.057, 1.416, 23.184], [6.313, 8.418, 23.182], [6.63, 10.166, 21.365], [5.156, 3.167, 22.754], [5.279, 0.99, 12.884], [1.106, 8.194, 15.862], [6.632, 6.668, 21.37], [5.164, 10.165, 22.755], [1.38, 10.167, 21.368], [3.907, 10.163, 21.174], [10.272, 1.147, 18.708], [9.157, 6.668, 21.17], [8.655, 5.807, 14.399], [2.499, 8.418, 21.657], [2.493, 1.417, 21.657], [2.5, 1.488, 19.493], [3.099, 4.945, 19.483], [1.383, 6.668, 21.363], [6.412, 4.802, 15.888], [10.407, 3.165, 22.757], [0.404, 3.605, 18.207], [7.748, 8.417, 21.658], [1.063, 8.415, 23.18], [2.673, 8.408, 19.583], [7.548, 10.137, 17.647], [9.977, 7.46, 14.532], [5.377, 5.104, 13.478], [9.753, 10.146, 14.341], [-0.069, 3.908, 14.526], [4.064, 0.427, 15.754], [8.816, 5.197, 11.943], [3.97, 9.241, 12.292], [5.25, 9.079, 9.039], [3.332, 5.286, 14.507], [6.112, 2.775, 14.244], [2.495, 3.859, 12.073], [10.278, 8.691, 18.765]]}, "run_times": ["melt and quench of 2 cells with the learned potential PET-MAD, 64 runs (157 atoms): 2,708 to 5,599 s each on 4 vCPUs (AMD EPYC, Intel Xeon).", "r²SCAN relaxation, 125 runs (157 atoms): 108 to 845 s each on 16 vCPUs (AMD EPYC, Intel Xeon).", "HSE06 single point, 4 runs (157 atoms): 424 to 968 s each on 16 vCPUs (AMD EPYC, Intel Xeon)."]}